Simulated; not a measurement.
{"formula": "CsGdSe4", "space_group": "P4/nbm", "property": "band gap", "method": {"name": "HSE06, without phonons or spin–orbit coupling", "program": "dft", "known_error": "In our tests on 150 semiconductors to which it gave 1 to 4 eV, HSE06 missed the measured gap by 0.3 eV on average, and was up to about 1 eV too narrow in ionic ones."}, "notes": ["HSE06's band edges were sought on its k-mesh, at points where the ground state's bands lie at or near their edges, and where its own levels pointed to a narrower gap. So a place that symmetry doesn't fix is usually taken from those bands, and is only rough.", "HSE06 with spin–orbit coupling isn't set up here for magnets.", "Coordinates of k are in the reciprocal axes of the conventional cell.", "The remaining notes are on the crystal's structure and ground state.", "r²SCAN+rVV10 can choose the wrong magnetic order, or give one to a crystal that really has none."], "values": {"band_gap_eV": 1.33, "gap_type": "indirect", "valence_top_at": "Γ", "conduction_bottom_at": "near k = (0.28, 0.28, 0.01)", "least_direct_gap_eV": 2.02, "least_direct_gap_at": "Γ", "band_gap_with_spin_orbit_eV": null}, "structure": {"origin_choice": 2, "cell": {"a": 6.299, "c": 8.935}, "sites": [["Cs", "2a", 0.25, 0.25, 0], ["Gd", "2b", 0.25, 0.25, 0.5], ["Se", "8m", 0.1153, 0.8847, 0.3073]], "relaxed_in": "r²SCAN+rVV10", "starting_structure": "a calculated one, made by putting other elements into a structure from the Materials Project or the Crystallography Open Database and relaxing it with the learned potential PET-OMat"}, "ground_state": {"method": "r²SCAN+rVV10", "program": "dft", "energy_above_hull_meV_per_atom": 0, "band_gap_eV": 0.87, "magnetic_order": "antiferromagnetic"}, "run_times": {"this_property": ["HSE06 single point with band energies (12 atoms, 32 k-points, bands at 2 k-points, spin-polarised): 40 s on 16 vCPUs (AMD EPYC).", "PBEsol+U single point (12 atoms, 8 k-points, spin-polarised): 9 s on 4 vCPUs (Intel Xeon).", "HSE06 single point (12 atoms, 32 k-points, spin-polarised): 75 s on 16 vCPUs (Intel Xeon).", "Together these used 31 vCPU-minutes."]}}